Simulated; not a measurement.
{"formula": "TlPdTeO6", "space_group": "P-31c", "property": "Bader charges", "method": {"name": "r²SCAN, with Bader's analysis of the density", "program": "our DFT code", "known_error": "In our tests on over 100 crystals, our DFT code's and VASP's mean charges of an element differed by 0.01 e in the median, and by about 0.3 e at most, in perchlorates, where our DFT code's match a calculation with all the electrons."}, "notes": ["A Bader charge is not an oxidation state: in a salt it's usually smaller, and in an alloy it also counts how the atoms share the space.", "Our own script averages the atoms' charges, and gives any maximum of the density on a bond between two like atoms of a non-metal or metalloid to those atoms.", "Electrons between the atoms, as in an electride, count as an atom's unless the density has a maximum there.", "The values leave out spin–orbit coupling."], "values": {"mean_charges_e": {"Tl": 1.51, "Pd": 1.44, "Te": 3.29, "O": -1.04}, "mean_basin_volumes_Å3": {"Tl": 18.2, "Pd": 11.5, "Te": 9.1, "O": 13.2}}, "structure": {"cell": {"a": 5.243, "c": 9.914}, "sites": [["Tl", "2b", 0, 0, 0], ["Pd", "2c", "1/3", "2/3", 0.25], ["Te", "2d", "2/3", "1/3", 0.25], ["O", "12i", 0.0103, 0.3712, 0.6408]], "relaxed_in": "r²SCAN", "starting_structure": "a calculated one from the Alexandria database"}, "ground_state": {"method": "r²SCAN", "program": "our DFT code", "energy_above_hull_meV_per_atom": 36, "magnetic_order": "none"}, "run_times": {"this_property": ["Our DFT code, r²SCAN single point with Bader charges (18 atoms, 500 k-points): 13 s on 16 vCPUs (Intel Xeon)."]}}